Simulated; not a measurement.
{"series": "CH3CH2C*, on the clean faces of conductors", "what_changes": "the face", "about": "These values are gathered from the members' own records, and the series may have further members that aren't given here. A pair of members is compared in the methods that have both. The methods disagree on it if two put it in opposite orders, each by more than any stated margin, and it's otherwise too close to tell if one is within that margin. Signs are counted likewise. A percentage is null where the mean size is within the margin. Agreement between methods doesn't show that they're right.", "quantities": [{"quantity": "the energy of 3 CH4(g) → CH3CH2C* + 3.5 H2(g), in eV", "methods_and_checks": ["Plane-wave PAW DFT. rev-vdW-DF2 made the structures and vibrations, from starts that learned potentials proposed, and r²SCAN+rVV10, optB88-vdW and RPBE are single points on those structures. optB88-vdW is close kin to rev-vdW-DF2, so their agreement shows little, and RPBE has no dispersion, so it binds large fragments too weakly. A star marks what is adsorbed. Each fragment is alone in its cell on a clean face, where a film that grows is crowded and rough. Energies are electronic, with no zero-point energy unless they say so. Against 9 binding energies of H, O and small molecules on Ru, Rh and Ir, derived from measurements, the mean absolute error was 0.33 eV (29% of the mean size) in rev-vdW-DF2, 0.49 (43%) in r²SCAN+rVV10, 0.33 (29%) in optB88-vdW and 0.29 (25%) in RPBE. In rev-vdW-DF2, all of them were too strong. RPBE's error is mostly that of NH₃ and two alkanes, which it binds too weakly or not at all. In rev-vdW-DF2, 7 differences between them of over 0.2 eV (0.61 on average) were 25% off, and 100% had the right sign. So rev-vdW-DF2 missed our pass mark (0.2 eV and 25%, with differences under 50% off and 85% right in sign). Trends between faces are barely tested. No measured case had a halogen, a precursor or a large ligand, or was on Mo or a compound."], "members": [{"member": "Al₃Sc(111)", "rev-vdW-DF2": 2.53, "r²SCAN+rVV10": 2.86, "optB88-vdW": 2.44, "RPBE": 3.52}, {"member": "Al₃Ta(110)", "rev-vdW-DF2": 2.56, "r²SCAN+rVV10": 2.96, "optB88-vdW": 2.49, "RPBE": 3.48}, {"member": "Al₃Ti(110)", "rev-vdW-DF2": 2.42, "r²SCAN+rVV10": 2.79, "optB88-vdW": 2.34, "RPBE": 3.36}, {"member": "C49-TiSi₂(021)", "rev-vdW-DF2": 1.91, "r²SCAN+rVV10": 2.11, "optB88-vdW": 1.9, "RPBE": 2.87}, {"member": "C54-TiSi₂(111)", "rev-vdW-DF2": 2.36, "r²SCAN+rVV10": 2.7, "optB88-vdW": 2.38, "RPBE": 3.41}, {"member": "C54-TiSi₂(131)", "rev-vdW-DF2": 1.78, "r²SCAN+rVV10": 1.95, "optB88-vdW": 1.72, "RPBE": 2.93}, {"member": "Co(0001)", "rev-vdW-DF2": 1.85, "r²SCAN+rVV10": 2.43, "optB88-vdW": 1.85, "RPBE": 2.9}, {"member": "CoSi(100)", "rev-vdW-DF2": 2.24, "r²SCAN+rVV10": 2.35, "optB88-vdW": 2.25, "RPBE": 3.45}, {"member": "CsCl-type RuSi(110)", "rev-vdW-DF2": 2.44, "r²SCAN+rVV10": 2.75, "optB88-vdW": 2.44, "RPBE": 3.52}, {"member": "D0₂₃-ZrAl₃(110)", "rev-vdW-DF2": 2.48, "r²SCAN+rVV10": 2.73, "optB88-vdW": 2.39, "RPBE": 3.35}, {"member": "HfSi(210)", "rev-vdW-DF2": 2.14, "r²SCAN+rVV10": 2.41, "optB88-vdW": 2.12, "RPBE": 3.18}, {"member": "Ir(100)", "rev-vdW-DF2": 1.12, "r²SCAN+rVV10": 1.21, "optB88-vdW": 1.2, "RPBE": 2.14}, {"member": "Ir(111)", "rev-vdW-DF2": 1.17, "r²SCAN+rVV10": 1.29, "optB88-vdW": 1.22, "RPBE": 2.17}, {"member": "Ir(211)", "rev-vdW-DF2": 1.25, "r²SCAN+rVV10": 1.37, "optB88-vdW": 1.28, "RPBE": 2.2}, {"member": "IrSi(011)", "rev-vdW-DF2": 2.67, "r²SCAN+rVV10": 2.95, "optB88-vdW": 2.65, "RPBE": 3.49}, {"member": "Mo(110)", "rev-vdW-DF2": 1.23, "r²SCAN+rVV10": 1.37, "optB88-vdW": 1.24, "RPBE": 2.16}, {"member": "Mo(321)", "rev-vdW-DF2": 1.33, "r²SCAN+rVV10": 1.49, "optB88-vdW": 1.4, "RPBE": 2.51}, {"member": "Mo₃Si(110)", "rev-vdW-DF2": 2.31, "r²SCAN+rVV10": 2.68, "optB88-vdW": 2.31, "RPBE": 3.22}, {"member": "Mo₅Si₃(110)", "rev-vdW-DF2": 1.88, "r²SCAN+rVV10": 2.14, "optB88-vdW": 1.86, "RPBE": 2.85}, {"member": "NiSi(010)", "rev-vdW-DF2": 1.97, "r²SCAN+rVV10": 2.12, "optB88-vdW": 1.93, "RPBE": 2.86}, {"member": "NiSi(111)", "rev-vdW-DF2": 2.07, "r²SCAN+rVV10": 2.26, "optB88-vdW": 2.07, "RPBE": 3.04}, {"member": "NiSi₂(111)", "rev-vdW-DF2": 3.07, "r²SCAN+rVV10": 3.48, "optB88-vdW": 2.98, "RPBE": 3.95}, {"member": "Ni₂Al₃(10-11)", "rev-vdW-DF2": 1.47, "r²SCAN+rVV10": 1.61, "optB88-vdW": 1.39, "RPBE": 2.32}, {"member": "Pt(111)", "rev-vdW-DF2": 1.31, "r²SCAN+rVV10": 1.37, "optB88-vdW": 1.33, "RPBE": 2.3}, {"member": "PtSi(011)", "note": "It moves an atom of the slab by 0.77 Å, so it doesn't simply lie on the face as that was cut.", "rev-vdW-DF2": 3.0, "r²SCAN+rVV10": 3.17, "optB88-vdW": 2.94, "RPBE": 3.92}, {"member": "Ru(0001)", "rev-vdW-DF2": 1.32, "r²SCAN+rVV10": 1.47, "optB88-vdW": 1.35, "RPBE": 2.33}, {"member": "Ru(10-11)", "rev-vdW-DF2": 0.96, "r²SCAN+rVV10": 1.07, "optB88-vdW": 1.03, "RPBE": 2.03}, {"member": "Ru(10-15)", "rev-vdW-DF2": 1.44, "r²SCAN+rVV10": 1.56, "optB88-vdW": 1.53, "RPBE": 2.62}, {"member": "RuAl(100)", "rev-vdW-DF2": 3.22, "r²SCAN+rVV10": 3.68, "optB88-vdW": 3.17, "RPBE": 4.06}, {"member": "ScSi(010)", "rev-vdW-DF2": 2.54, "r²SCAN+rVV10": 2.87, "optB88-vdW": 2.48, "RPBE": 3.54}, {"member": "TaSi₂(10-12)", "rev-vdW-DF2": 1.82, "r²SCAN+rVV10": 2.08, "optB88-vdW": 1.79, "RPBE": 2.82}, {"member": "TiN(100)", "rev-vdW-DF2": 3.44, "r²SCAN+rVV10": 3.67, "optB88-vdW": 3.4, "RPBE": 4.53}, {"member": "TiSi(210)", "rev-vdW-DF2": 2.19, "r²SCAN+rVV10": 2.47, "optB88-vdW": 2.18, "RPBE": 3.24}, {"member": "Ti₅Si₃(0001)", "note": "It has no spin in r²SCAN+rVV10, which would make the slab a stronger magnet. Its energy includes rev-vdW-DF2's change with spin less the clean slab's, of -0.02 eV. It had the program's warning on its electronic state: unconfirmed state.", "rev-vdW-DF2": 1.17, "r²SCAN+rVV10": 1.39, "optB88-vdW": 1.19, "RPBE": 2.32}, {"member": "ZrSi₂(021)", "rev-vdW-DF2": 1.95, "r²SCAN+rVV10": 2.19, "optB88-vdW": 1.95, "RPBE": 2.89}, {"member": "hexagonal MoSi₂(10-11)", "rev-vdW-DF2": 2.17, "r²SCAN+rVV10": 2.36, "optB88-vdW": 2.18, "RPBE": 3.17}, {"member": "tetragonal MoSi₂(110)", "rev-vdW-DF2": 1.45, "r²SCAN+rVV10": 1.66, "optB88-vdW": 1.43, "RPBE": 2.4}, {"member": "tetragonal MoSi₂(112)", "rev-vdW-DF2": 1.9, "r²SCAN+rVV10": 2.15, "optB88-vdW": 1.86, "RPBE": 2.83}, {"member": "γ-TiAl(110)", "rev-vdW-DF2": 2.0, "r²SCAN+rVV10": 2.25, "optB88-vdW": 1.98, "RPBE": 3.02}, {"member": "δ-Ni₂Si(100)", "rev-vdW-DF2": 2.53, "r²SCAN+rVV10": 2.62, "optB88-vdW": 2.62, "RPBE": 3.61}, {"member": "ε-TaN(10-11)", "rev-vdW-DF2": 1.3, "r²SCAN+rVV10": 1.44, "optB88-vdW": 1.22, "RPBE": 2.29}, {"member": "η₂-CuAl(001)", "rev-vdW-DF2": 2.66, "r²SCAN+rVV10": 2.94, "optB88-vdW": 2.57, "RPBE": 3.49}, {"member": "θ-CuAl₂(001)", "rev-vdW-DF2": 2.03, "r²SCAN+rVV10": 2.3, "optB88-vdW": 1.9, "RPBE": 2.76}, {"member": "θ-CuAl₂(101)", "rev-vdW-DF2": 2.95, "r²SCAN+rVV10": 3.19, "optB88-vdW": 2.88, "RPBE": 3.77}], "agreement": {"margin": 0.05, "all methods but RPBE": {"on_each_member's_sign": {"agree": 44, "disagree": 0}, "on_each_pair's_order": {"agree": 842, "disagree": 22, "too_close_to_tell": 82}}, "all methods": {"on_each_member's_sign": {"agree": 44, "disagree": 0}, "on_each_pair's_order": {"agree": 811, "disagree": 45, "too_close_to_tell": 90}}, "r²SCAN+rVV10 against rev-vdW-DF2": {"on_each_member's_sign": {"agree": 44, "disagree": 0}, "on_each_pair's_order": {"agree": 864, "disagree": 14, "too_close_to_tell": 68}, "mean_difference": 0.234, "mean_absolute_difference_as_percent_of_the_mean_size": 11.5, "mean_absolute_difference_in_changes_between_members_as_percent_of_their_mean_size": 16.9}, "optB88-vdW against rev-vdW-DF2": {"on_each_member's_sign": {"agree": 44, "disagree": 0}, "on_each_pair's_order": {"agree": 871, "disagree": 0, "too_close_to_tell": 75}, "mean_difference": -0.0175, "mean_absolute_difference_as_percent_of_the_mean_size": 2.2, "mean_absolute_difference_in_changes_between_members_as_percent_of_their_mean_size": 8.5}, "RPBE against rev-vdW-DF2": {"on_each_member's_sign": {"agree": 44, "disagree": 0}, "on_each_pair's_order": {"agree": 834, "disagree": 22, "too_close_to_tell": 90}, "mean_difference": 0.982, "mean_absolute_difference_as_percent_of_the_mean_size": 48.2, "mean_absolute_difference_in_changes_between_members_as_percent_of_their_mean_size": 16.6}}}]}